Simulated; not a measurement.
{"formula": "TlCoCrF6", "space_group": "Cm", "property": "relaxed structure and formation energy", "method": {"name": "r²SCAN+U (U = 2.3 eV on Co and 1 eV on Cr)", "program": "our DFT code", "known_error": "On oxides and halides with a U in our tests, it missed measured formation enthalpies by 0.03 eV per atom and volumes by 1% on average. Its competing phases and elements may have used any of our builds. Put on one zero, their energies agreed within 0.13 meV per atom in nine of ten, but about one magnetic run in fifty ended in another state."}, "notes": ["A learned potential took the relaxation's first steps, and DFT finished it. No distortion of lower symmetry was looked for, except any that an order of spins or orbitals brings, so the crystal may be unstable against one.", "The values with spin–orbit coupling rest on a further run, with no atom moved and the spins started along c. All the others leave it out. In our tests on six compounds, our DFT code and VASP differed by 0.01 eV per atom on average in the coupling's effect on the formation energy.", "The hull is built from a list of measured and predicted phases of these elements, in the same method. Most of those were relaxed by a learned potential and then loosely by DFT, which in a few left the potential's cell as it was.", "The energies of the metals with a U, and of O₂, F₂ and Cl₂, each have a shift that is fitted to measured formation enthalpies.", "In our tests on fluorides of Cr and Co, the method favoured the metal's higher valence by about 0.2 eV per metal atom, which bears on the energy above the hull.", "A label such as Tl1 counts that element's sites, in the structure's order.", "The formation energy is relative to hcp Tl, Co's fitted energy, Cr's fitted energy and F₂'s fitted energy.", "Our list of phases has no other structure of this formula, so none was compared.", "In our tests on five chlorides and bromides, the gap in r²SCAN with a U was up to 1.5 eV too narrow. We have tested no fluoride, whose gap may be several eV too narrow.", "r²SCAN+U can choose the wrong magnetic order, or give one to a crystal that really has none.", "With a U, an order of the d orbitals can distort a crystal far more than it really does."], "caution": "Some of these results are doubtful; see the notes after them.", "structure": {"cell": {"a": 12.681, "b": 7.318, "c": 7.312, "beta": 125.04}, "sites": [["Tl", "2a", 0, 0, 0], ["Tl", "2a", 0.1884, 0, 0.6877], ["Co", "4b", 0.343, 0.2496, 0.4388], ["Cr", "2a", 0.5928, 0, 0.4441], ["Cr", "2a", 0.5934, 0, 0.9446], ["F", "2a", 0.2613, 0, 0.3819], ["F", "2a", 0.534, 0, 0.1355], ["F", "2a", 0.6522, 0, 0.7532], ["F", "2a", 0.9243, 0, 0.537], ["F", "4b", 0.2119, 0.3103, 0.1133], ["F", "4b", 0.2175, 0.3155, 0.5204], ["F", "4b", 0.4685, 0.1842, 0.7714], ["F", "4b", 0.474, 0.19, 0.3751]], "relaxed_in": "r²SCAN+U (U = 2.3 eV on Co and 1 eV on Cr)", "before_relaxation": {"source": "a calculated one from the Alexandria database", "space_group": "Imma", "cell": {"a": 7.328, "b": 7.417, "c": 10.587}, "sites": [["Tl", "4e", 0, 0.25, 0.5876], ["Co", "4c", 0.25, 0.25, 0.25], ["Cr", "4a", 0, 0, 0], ["F", "4e", 0, 0.25, 0.3295], ["F", "4e", 0, 0.25, 0.9385], ["F", "16j", 0.1917, 0.0496, 0.1209]]}}, "values": {"formation_energy_eV_per_atom": -2.6, "energy_above_hull_meV_per_atom": 6, "band_gap_eV": 2.74, "gap_is_direct": false, "least_direct_gap_eV": 2.77, "density_g_per_cm3": 5.13, "volume_Å3_per_atom": 15.43, "magnetic_order": "ferrimagnetic", "kind_of_order_is_decided_in_this_method": false, "net_moment_μB_per_formula_unit": 0.0, "formation_energy_with_spin_orbit_eV_per_atom": -2.577, "band_gap_with_spin_orbit_eV": 2.74, "dimensions_of_bonding": 3, "is_polar": true, "nearest_neighbours_Å": {"Cr–F": 1.89, "Co–F": 2.01, "Tl–F": 2.74}, "neighbours": {"Tl1": "6 F at 2.74 to 3.24 Å [2 more F at 3.54 Å]", "Tl2": "6 F (4 at 2.74 to 2.87 and 2 at 3.26 Å) [2 more F at 3.51 Å]", "Co": "6 F at 2.01 to 2.06 Å [CoF₆ octahedron, angles 83 to 99°]", "Cr1 and Cr2": "6 F at 1.89 to 1.93 Å [CrF₆ octahedron, angles 88 to 95°]", "F1 and F4": "2 Co at 2.02 Å (129 to 130° apart) and 2 Tl at 2.86 to 2.94 Å", "F2 and F3": "2 Cr at 1.93 Å (143° apart)", "F5 and F8": "1 Cr at 1.89 Å, 1 Co at 2.01 to 2.02 Å (Cr–F–Co 137 to 138°) and 1 Tl at 3.24 to 3.26 Å", "F6 and F7": "1 Cr at 1.90 Å, 1 Co at 2.05 to 2.06 Å (Cr–F–Co 137°) and 1 Tl at 2.74 Å"}, "shortest_distances_of_other_pairs_Å": {"Co–Cr": 3.64, "Co–Co": 3.65, "Cr–Cr": 3.66, "Tl–Co": 3.82, "Tl–Cr": 3.94}, "lowest_mixture_of_other_formulas": [{"formula": "TlCrF4", "space_group": "C2/c", "share_of_atoms": 0.667, "formation_energy_eV_per_atom": -2.726, "structure_is_by_analogy": true}, {"formula": "CoF2", "space_group": "P4_2/mnm", "share_of_atoms": 0.333, "formation_energy_eV_per_atom": -2.363, "structure_is_from": "the Materials Project"}], "energy_above_that_mixture_meV_per_atom": 6}, "notes_on_the_results": {"notes": ["The crystal's structure is within 0.1 Å of space group Ima2.", "The crystal's relaxation began in space group Imma with 18 atoms in the primitive cell, and didn't keep that symmetry.", "Through its 6 F, each Tl shares edges with 4 Co and 2 Cr, and corners with 2 Tl (Tl–F–Tl 91 to 93°). Through its 6 F, Co shares edges with 4 Tl, and corners with 2 Co (Co–F–Co 129 to 130°) and 4 Cr. Through its 6 F, each Cr shares edges with 2 Tl, and corners with 4 Co and 2 Cr (Cr–F–Cr 143°).", "The magnetic order is undecided, since the lowest states are too close to rank with confidence.", "The gap depends on the order: in r²SCAN+U and on the same k-points, another state, with a net moment of 3.0 μB per formula unit, has a gap that is 0.41 eV wider.", "Occupations of the d shells' natural orbitals, out of 1 for each spin, with U = 2.3 eV on Co and 1 eV on Cr: Co, majority 1.00 × 3, 0.99 × 2 and minority 1.00, 0.99, 0.09, 0.08, 0.03; Cr2, majority 0.97 × 3, 0.24, 0.23 and minority 0.21, 0.19, 0.09 × 2, 0.08; Cr1, majority 0.97 × 3, 0.25, 0.23 and minority 0.21, 0.19, 0.09 × 2, 0.08.", "The electrons with a U may settle in several states, and this is the lowest that a search found in this cell. The orbitals with a U have less symmetry than the starting structure, and the atoms were free to follow.", "The band gap is indirect, from the zone-boundary point k = (0.5, 0.5, 0) to Γ. Both edges of the gap belong to the spin of the negative moments. The least direct gap within one spin lies at the zone-boundary point k = (0.5, 0.5, 0). Here k is in the reciprocal axes of the conventional cell."]}, "run_times": {"relaxation_and_ground_state": ["The learned potential PET-OMat, first guess at the structure, which DFT may not use (18 atoms): 7 s on 4 vCPUs (Intel Xeon).", "Our DFT code, r²SCAN+U single point, 20 runs (18 atoms): from 21 s (45 k-points, spin-polarised) to 66 s (48 k-points, spin-polarised) on 4 vCPUs, summing to 12 min.", "Our DFT code, r²SCAN+U single point, 32 runs (spin-polarised): from 6 s (18 atoms, 48 k-points, light settings) to 88 s (36 atoms, 24 k-points, light settings) on 16 vCPUs, summing to 13 min.", "Our DFT code, r²SCAN+U search for the lowest filling of the orbitals, 4 runs (spin-polarised, light settings): from 1.8 min (36 atoms, 4 k-points) to 10 min (18 atoms, 2×2×2 k-mesh) on 4 vCPUs, summing to 18 min.", "Our DFT code, r²SCAN+U relaxation, 15 runs (spin-polarised): from 13 s (18 atoms, 48 k-points, 2 steps) to 2.7 min (36 atoms, 72 k-points, 4 steps) on 16 vCPUs, summing to 16 min.", "Our DFT code, r²SCAN+U single point with band energies, 3 runs (18 atoms, spin-polarised): from 16 s (24 k-points, bands at 18 k-points) to 67 s (5×5×5 k-mesh, bands at 89 k-points) on 16 vCPUs (Intel Xeon), summing to 2.4 min.", "Our DFT code, r²SCAN+U+SOC single point with band energies (18 atoms, 24 k-points, bands at 18 k-points): 24 s on 16 vCPUs (AMD EPYC).", "Together these used 11 vCPU-hours."]}}